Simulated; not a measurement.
{"material": "AlN with Y on 16.7% of the cation sites, as a (0001) film at +3% biaxial strain", "wanted": "its permittivity, stiffness and piezoelectric constants", "series": ["AlN with 8 X on cation sites, in a cell of 48 formula units, as a film at +3% strain: the element X changes", "AlN with n Y on cation sites, in a cell of 48 formula units, as a film at +3% strain: the number n changes", "AlN with 8 Y on cation sites, in a cell of 48 formula units, as a film: the strain changes", "Wurtzites with 8 Y on cation sites, in a cell of 48 formula units, as a film at +3% strain: the host changes"], "method": "Plane-wave PAW DFT in our DFT code, at 0 K, in a neutral periodic cell of 48 formula units, Al40Y8N48, with a smooth cutoff centred at 570 eV (510 in HSE06). Structures were searched with the learned potential PET-MAD, and relaxed on the forces of r²SCAN+rVV10. The cations are in one fixed quasi-random arrangement. The film is a bulk cell with no surfaces, whose plane is held at this strain from the same composition's stress-free wurtzite phase (positive is tensile). Its height is free. Values in r²SCAN, PBEsol and LDA are each relaxed again in that functional, on its own lattice. Gaps are between the last filled and the first empty level on four k-points that include Γ, after a search for lower electronic states, and HSE06's are on the r²SCAN+rVV10 structures. Optical permittivities and Born charges are by perturbation theory, on k-points that our DFT code refines. The ions' harmonic response, the stiffness and the Berry phases are by finite differences on the k-point (¼, ¼, ¼).", "definitions": "Permittivities are relative and at fixed strain, stiffnesses are at fixed field, and piezoelectric constants are the proper ones. All are those of one domain, with no part from moving walls, hopping defects or a change of phase. Axis 3 is c, from a cation to the anion that it bonds along c, and the tensors are averaged about it. d33f = e33/C33 and e31f = e31 − e33·C13/C33 are a clamped film's, kt² = e33²/(e33² + ε₀·ε33·C33), and the sound speed is the longitudinal one at open circuit. Stiffnesses are the slopes of the stress in the strained state, and C13 is that of σ3. The effective polar frequency is that at which one vibration with all the Born charges' strength would give the ions' part of the permittivity. The shifts are means along axis 3, for a field or a strain along it, and linearity is tested only there. Coordinations are Hoppe's effective ones.", "known_errors": ["Mean errors of r²SCAN+rVV10 against measurements at room temperature, with marks that were set beforehand: undoped wurtzites' stiffness, 5% on 15 values (mark 10%); undoped wurtzites' piezoelectric constants, 17% on 6 values (mark 20%); undoped wurtzites' static permittivity, 8% on 5 values (mark 15%); AlScN's stiffness, 5% on 14 values (mark 10%) and 8% on 6 changes with doping (mark 50%); AlScN's piezoelectric constants e, 10% on 11 values (mark 20%) and 22% on 2 changes with doping (mark 50%); AlScN's piezoelectric constants d, 13% on 7 values (mark 30%); d33 in wurtzite alloys other than AlScN, 57% on 4 values (mark 30%), which misses; their gain in d33, 37% on 6 changes with doping (mark 50%); AlN alloys' coupling, 36% on 7 values (mark 30%) and 65% on 2 changes with doping (mark 50%), which misses; AlN alloys' sound speed, 6% on 5 values (mark 7%) and 20% on 3 changes with doping (mark 50%); AlN alloys' static permittivity, 19% on 8 values (mark 20%); wurtzites' optical permittivity, 12% on 11 values (mark 10%) and 37% on 5 changes with doping (mark 50%), which misses.", "For AlN and its alloys alone, the sizes were off by these amounts: static permittivity −35 to +15% (9 values); constants e −13 to +24% (14 values); constants d −22 to +28% (9 values); coupling −4 to +94% (7 values); stiffness −16 to +14% (19 values); optical permittivity −6 to −3% (3 values).", "Most alloys' measured values are films' or resonators', and laboratories differ by up to about half, so that error may not all be the method's. Strained films, GaN's piezoelectric constants and hosts other than AlN, GaN and ZnO weren't checked against measurements.", "Against denser k-meshes, in three alloys, the semilocal permittivities, stiffnesses and e33 moved by 0.2% at most, and the shears' e by under 2%.", "In 8 polar cells VASP, along our DFT code's patterns of shifts, differed on average by 12.6% in the ions' part of ε33, 1.2% in e33 and 0.3% in C33.", "In 12 nitride alloys, the standard deviation between two or three quasi-random arrangements was 0 to 8% in e33, 1 to 12% in d33f and 0 to 5% in ε33."], "phases": {"wurtzite": {"static_permittivity_33": {"r²SCAN+rVV10": 12.2, "r²SCAN": 12.22, "PBEsol": 13.27, "LDA": 12.93}, "static_permittivity_11": {"r²SCAN+rVV10": 9.74, "r²SCAN": 9.79, "PBEsol": 10.25, "LDA": 10.01}, "optical_permittivity_33": {"r²SCAN+rVV10": 4.89, "r²SCAN": 4.87, "PBEsol": 5.38, "LDA": 5.28}, "optical_permittivity_11": {"r²SCAN+rVV10": 4.78, "r²SCAN": 4.76, "PBEsol": 5.21, "LDA": 5.12}, "e33_C_per_m2": {"r²SCAN+rVV10": 2.33, "r²SCAN": 2.27, "PBEsol": 2.53, "LDA": 2.6}, "e31_C_per_m2": {"r²SCAN+rVV10": -0.54, "r²SCAN": -0.51, "PBEsol": -0.6, "LDA": -0.63}, "e15_C_per_m2": {"r²SCAN+rVV10": -0.17, "r²SCAN": -0.15, "PBEsol": -0.19, "LDA": -0.21}, "d33f_pm_per_V": {"r²SCAN+rVV10": 9.69, "r²SCAN": 9.44, "PBEsol": 11.85, "LDA": 11.61}, "e31f_C_per_m2": {"r²SCAN+rVV10": -1.59, "r²SCAN": -1.52, "PBEsol": -1.89, "LDA": -1.96}, "thickness_coupling_kt2_percent": {"r²SCAN+rVV10": 17.3, "r²SCAN": 16.5, "PBEsol": 20.3, "LDA": 20.8}, "C33_GPa": {"r²SCAN+rVV10": 240, "r²SCAN": 241, "PBEsol": 213, "LDA": 224}, "C11_GPa": {"r²SCAN+rVV10": 282, "r²SCAN": 280, "PBEsol": 267, "LDA": 280}, "C12_GPa": {"r²SCAN+rVV10": 109, "r²SCAN": 106, "PBEsol": 108, "LDA": 115}, "C13_GPa": {"r²SCAN+rVV10": 109, "r²SCAN": 107, "PBEsol": 109, "LDA": 115}, "C44_GPa": {"r²SCAN+rVV10": 110, "r²SCAN": 110, "PBEsol": 104, "LDA": 108}, "sound_speed_along_c_km_per_s": {"r²SCAN+rVV10": 8.97, "r²SCAN": 8.96, "PBEsol": 8.62, "LDA": 8.75}, "gap_eV": {"r²SCAN+rVV10": 3.56, "r²SCAN": 3.58, "PBEsol": 2.92, "LDA": 3.11, "HSE06": 4.27}, "lattice_constants_A": {"r²SCAN+rVV10": [3.321, 4.948], "r²SCAN": [3.325, 4.959], "PBEsol": [3.327, 4.933], "LDA": [3.302, 4.891]}, "what_explains_them_in_r²SCAN+rVV10": {"c_over_a": 1.49, "mean_u": 0.3983, "least_and_most_buckling_of_a_column_A": [0.11, 0.61], "volume_per_cation_site_A3": 23.63, "density_g_per_cm3": 3.606, "by_element": {"Al": {"coordination": 3.9, "bond_A": 1.932, "bader_charge_e": 2.48, "born_charge_11_33_e": [2.59, 2.74], "shift_against_N_pm_per_MV_per_cm": 0.29, "shift_against_N_pm_per_percent_of_strain": 1.19}, "Y": {"coordination": 4.2, "bond_A": 2.246, "bader_charge_e": 1.99, "born_charge_11_33_e": [3.14, 3.5], "shift_against_N_pm_per_MV_per_cm": 0.49, "shift_against_N_pm_per_percent_of_strain": 2.07}, "N": {"coordination": 3.7, "bond_A": 1.951, "bader_charge_e": -2.4, "born_charge_11_33_e": [-2.68, -2.87]}}, "mean_stress_in_the_plane_GPa": 9.8, "effective_polar_frequency_11_33_per_cm": [558, 491], "ions'_part_of_the_permittivity_33": {"linear": 7.31, "between fields of ±1 MV/cm": 7.29}, "with_the_ions_clamped": {"e33_C_per_m2": -0.32, "C33_GPa": 369}, "ions'_part_of_e33_C_per_m2": {"linear": 2.65, "between strains of ±0.5%": 2.65}}}}, "changes": {"from": "AlN with Y on 16.7% of the cation sites, as a (0001) film at 0% biaxial strain", "the wurtzite phase's static permittivity along c": {"r²SCAN+rVV10": 0.85, "r²SCAN": 0.82, "PBEsol": 1.15, "LDA": 1.1, "methods_agree_on_the_sign": "yes"}, "the wurtzite phase's e33, in C/m²": {"r²SCAN+rVV10": 0.54, "r²SCAN": 0.53, "PBEsol": 0.62, "LDA": 0.62, "methods_agree_on_the_sign": "yes"}, "the wurtzite phase's d33 with its plane clamped, in pm/V": {"r²SCAN+rVV10": 3.54, "r²SCAN": 3.46, "PBEsol": 4.67, "LDA": 4.48, "methods_agree_on_the_sign": "yes"}, "the wurtzite phase's thickness coupling kt², in %": {"r²SCAN+rVV10": 7.4, "r²SCAN": 7.2, "PBEsol": 9.0, "LDA": 8.9, "methods_agree_on_the_sign": "yes"}, "the wurtzite phase's C33, in GPa": {"r²SCAN+rVV10": -51, "r²SCAN": -50, "PBEsol": -52, "LDA": -54, "methods_agree_on_the_sign": "yes"}}, "r²SCAN+rVV10_structure_of_the_wurtzite_phase": {"cell_A": [[9.962, 0.0, 0.0], [0.0, 11.503, 0.0], [0.0, 0.0, 9.897]], "fractional_positions": {"Al": "0.0031 0.0008 0.0011; 0.1616 0.2466 0.9989; 0.9966 0.1610 0.2501; 0.1595 0.4075 0.2463; 0.9922 0.0006 0.5027; 0.1547 0.2507 0.5004; 0.9973 0.1661 0.7504; 0.1602 0.4090 0.7552; 0.0110 0.5060 0.9964; 0.1564 0.7568 0.0026; 0.0048 0.6755 0.2522; 0.1526 0.9230 0.2484; 0.9935 0.4983 0.5088; 0.1511 0.7594 0.5049; 0.9950 0.6693 0.7510; 0.1567 0.9229 0.7560; 0.3271 0.9994 0.0049; 0.4998 0.2510 0.0069; 0.3281 0.1754 0.2456; 0.5073 0.3998 0.2525; 0.5055 0.2419 0.4955; 0.3290 0.1581 0.7551; 0.3306 0.4880 0.0132; 0.4955 0.7555 0.9978; 0.5082 0.9254 0.2555; 0.5134 0.7559 0.5119; 0.4973 0.9194 0.7507; 0.8337 0.2491 0.9946; 0.6716 0.1586 0.2569; 0.6762 0.9971 0.5060; 0.8338 0.2502 0.5074; 0.6679 0.1652 0.7445; 0.8413 0.4200 0.7568; 0.6625 0.4977 0.9979; 0.8488 0.7525 0.9994; 0.8405 0.9203 0.2565; 0.6799 0.5013 0.5123; 0.8351 0.7495 0.5076; 0.6787 0.6736 0.7571; 0.8441 0.9140 0.7481", "Y": "0.3295 0.0032 0.4837; 0.5052 0.4032 0.7402; 0.3263 0.6734 0.2353; 0.3265 0.4901 0.4758; 0.3264 0.6716 0.7420; 0.6701 0.0009 0.9858; 0.8437 0.4123 0.2387; 0.6700 0.6729 0.2382", "N": "0.9970 0.0046 0.1936; 0.1563 0.2460 0.1907; 0.9943 0.1634 0.4461; 0.1297 0.4040 0.4359; 0.9980 0.0057 0.6949; 0.1622 0.2449 0.6971; 0.9979 0.1648 0.9426; 0.1663 0.4109 0.9492; 0.0290 0.5191 0.1856; 0.1459 0.7697 0.1905; 0.9971 0.6635 0.4480; 0.1379 0.9126 0.4381; 0.0030 0.5009 0.7034; 0.1376 0.7670 0.6955; 0.0039 0.6663 0.9417; 0.1647 0.9206 0.9501; 0.3299 0.0057 0.2092; 0.5049 0.2384 0.1992; 0.3276 0.1969 0.4354; 0.5307 0.4040 0.4552; 0.3250 0.9955 0.7089; 0.4956 0.2153 0.6839; 0.3318 0.1665 0.9513; 0.4941 0.4144 0.9632; 0.3346 0.4699 0.2145; 0.4986 0.7787 0.1840; 0.3321 0.6924 0.4749; 0.5249 0.9114 0.4477; 0.3129 0.4852 0.6967; 0.5246 0.7610 0.7029; 0.3279 0.6605 0.9799; 0.4762 0.9113 0.9399; 0.6728 0.9991 0.2114; 0.8320 0.2256 0.1866; 0.6732 0.1616 0.4511; 0.8342 0.4155 0.4656; 0.6738 0.9986 0.7084; 0.8334 0.2523 0.7002; 0.6637 0.1916 0.9339; 0.8404 0.4190 0.9569; 0.6492 0.4876 0.1863; 0.8570 0.7645 0.1905; 0.6709 0.6645 0.4647; 0.8349 0.9140 0.4522; 0.6900 0.5125 0.7070; 0.8373 0.7521 0.6992; 0.6705 0.6705 0.9572; 0.8596 0.9073 0.9375"}}, "run_times": ["one phase's search with PET-MAD, and its r²SCAN+rVV10 relaxations in our DFT code (96 atoms): 133 s on 4 vCPUs (AMD EPYC).", "one phase's search with PET-MAD, and its r²SCAN+rVV10 relaxations in our DFT code (96 atoms): 184 s on 8 vCPUs (AMD EPYC).", "one phase's r²SCAN+rVV10 relaxations in our DFT code as a clamped film, with starts and steps from PET-MAD (96 atoms): 210 s on 8 vCPUs (Intel Xeon).", "r²SCAN+rVV10 relaxations and responses to fields and strains, for 1 phase, in our DFT code (96 atoms): 619 s on 16 vCPUs (AMD EPYC).", "the phases relaxed again in r²SCAN, in our DFT code, with steps from PET-MAD (96 atoms): 102 s on 8 vCPUs (AMD EPYC 9755).", "r²SCAN relaxations and responses to fields and strains, for 1 phase, in our DFT code (96 atoms): 812 s on 16 vCPUs (Intel Xeon).", "the phases relaxed again in PBEsol, in our DFT code, with steps from PET-MAD (96 atoms): 47 s on 8 vCPUs (AMD EPYC).", "PBEsol relaxations and responses to fields and strains, for 1 phase, in our DFT code (96 atoms): 323 s on 16 vCPUs (AMD EPYC 9R45).", "the phases relaxed again in LDA, in our DFT code, with steps from PET-MAD (96 atoms): 54 s on 8 vCPUs (AMD EPYC).", "LDA relaxations and responses to fields and strains, for 1 phase, in our DFT code (96 atoms): 234 s on 16 vCPUs (AMD EPYC).", "HSE06 single points in our DFT code, with a search for lower electronic states (96 atoms): 137 s on 16 vCPUs (Intel Xeon)."]}